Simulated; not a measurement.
{"formula": "IrSn4", "space_group": "Ccce", "property": "Mössbauer parameters", "of": {"nucleus": "119Sn"}, "method": {"name": "r²SCAN", "program": "dft", "known_error": "In our tests its isomer shifts missed 27 measured ones by 0.12 mm/s on average, and its splittings were typically a quarter off, and too large for tin(II)."}, "notes": ["The parameters are for atoms at rest. The splitting has the sign of eQVzz, for the excited nucleus's tabulated quadrupole moment Q of −132 mb (Stone, IAEA, INDC(NDS)-0833, 2021).", "The isomer shift is against CaSnO₃ or SnO₂, from the density at the nucleus by a straight line that is fitted to measured shifts. How well it ranks similar crystals hasn't been tested.", "Spin–orbit coupling is left out, which can move the gradients at and beside Ir and Sn. In our tests it moved some heavy elements' by next to nothing, and Bi's in Bi₂Se₃ by over half.", "The remaining notes are on the crystal's structure and ground state.", "A real form can lie above another if it is made at high pressure or temperature. DFT can also misrank two forms, as r²SCAN puts rutile above anatase, and hcp Co above bcc.", "r²SCAN puts grey tin, the reference for Sn, about 0.1 eV per atom too far below white tin, the metal (against the real difference in Mehl et al., arXiv:2010.07168). So a metal's formation energy can be about 0.1 eV too high for each Sn atom, as our fit to measured intermetallics also finds, with a wide scatter. That changes its energy above the hull only where elemental Sn is a competing phase."], "caution": "The crystal's structure or ground state is in some doubt; see the notes after the results.", "values": {"sites": {"Sn": {"isomer_shift_mm_per_s": 2.19, "quadrupole_splitting_mm_per_s": -0.99, "Vzz_1e21_V_per_m2": 11.1, "asymmetry": 0.71, "Vzz_axis": "at 85° to its shortest bond (to Ir)"}}}, "structure": {"origin_choice": 2, "cell": {"a": 6.328, "b": 11.552, "c": 6.341}, "sites": [["Ir", "4a", 0, 0.25, 0.25], ["Sn", "16i", 0.1761, 0.1228, 0.5748]], "relaxed_in": "r²SCAN", "starting_structure": "a calculated one from the Materials Project"}, "ground_state": {"method": "r²SCAN", "program": "dft", "energy_above_hull_meV_per_atom": 31, "magnetic_order": "none"}, "notes_on_the_results": {"notes": ["By Löwdin's projections, Sn's valence shell holds 1.50 s and 2.48 p electrons, of which the p orbital along the axis of Vzz holds 0.77 electrons, and the two across it 0.86 each on average. These counts move charge from anions to cations, so they compare only between sites with like neighbours, and to about 0.03 electron. So small an imbalance says little about the gradient. In a few test crystals an s electron was worth about +3.6 mm/s of shift, and a p electron −0.4.", "The remaining notes are on the crystal's structure and ground state.", "Another structure of this formula, one built by analogy with a form of RhSn₄, in space group P3_121, lies 18 meV per atom below the crystal."]}, "run_times": {"this_property": ["r²SCAN single point with electric field gradients, 2 runs (10 atoms): 9 s (800 k-points) and 23 s (1,944 k-points) on 16 vCPUs (AMD EPYC).", "r²SCAN single point (10 atoms, 448 k-points): 21 s on 4 vCPUs (AMD EPYC).", "Together these used 9.9 vCPU-minutes."]}}